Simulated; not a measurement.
{"formula": "IrZn2Al", "space_group": "I4/mmm", "property": "electric field gradients and quadrupole couplings", "method": {"name": "r²SCAN", "program": "dft", "known_error": "These runs use's own PAW data, which differ from the ground state's."}, "notes": ["The gradients are for atoms at rest. Vzz is the tensor's principal value of largest size. A coupling is the size of eQVzz/h, for the isotope's tabulated quadrupole moment Q (Stone, IAEA, INDC(NDS)-0833, 2021).", "Spin–orbit coupling is left out, which can move the gradients at and beside Ir. In our tests it moved some heavy elements' by next to nothing, and Bi's in Bi₂Se₃ by over half."], "caution": "Some of these results are doubtful; see the notes after them.", "structure": {"cell": {"a": 3.676, "c": 8.099}, "sites": [["Ir", "2a", 0, 0, 0], ["Zn", "4d", 0, 0.5, 0.25], ["Al", "2b", 0, 0, 0.5]], "relaxed_in": "r²SCAN", "starting_structure": "a calculated one from the Alexandria database"}, "values": {"sites": {"Ir": {"Vzz_1e21_V_per_m2": -16.0, "asymmetry": 0.0, "Vzz_axis": "along c", "isotope": "191Ir", "quadrupole_coupling_size_MHz": 315, "highest_NQR_line_MHz": 157}, "Zn": {"Vzz_1e21_V_per_m2": -3.36, "asymmetry": 0.0, "isotope": "67Zn", "quadrupole_coupling_size_MHz": 9.9, "highest_NQR_line_MHz": 2.97}, "Al": {"Vzz_1e21_V_per_m2": 3.7, "asymmetry": 0.0, "isotope": "27Al", "quadrupole_coupling_size_MHz": 13.1, "highest_NQR_line_MHz": 3.93}}}, "ground_state": {"method": "r²SCAN", "program": "dft", "energy_above_hull_meV_per_atom": 75, "magnetic_order": "none"}, "notes_on_the_results": {"notes": ["By Löwdin's projections in the DFT code, Ir's d orbitals hold 8.46 electrons, and dxy + dx²−y² − (dxz + dyz)/2 − dz² is −0.05, with z along the axis of Vzz. These counts move charge from anions to cations, so they compare only between sites with like neighbours, and to about 0.03 electron. A positive imbalance makes Vzz more positive, but uneven p orbitals, which aren't counted, often outweigh it.", "The gradient at Ir is less sure than the known error says.", "At Zn and Al, a coarser mesh of k-points may change the gradient by up to a quarter, or by 0.04 × 10²¹ V/m² where it is small."]}, "run_times": {"this_property": ["r²SCAN single point with electric field gradients (4 atoms, 18,000 k-points): 67 s on 4 vCPUs (Intel Xeon).", "r²SCAN single point with electric field gradients on a coarser k-mesh as a check (4 atoms, 7,776 k-points): 15 s on 4 vCPUs (Intel Xeon).", "r²SCAN single point (4 atoms, 3,888 k-points): 17 s on 4 vCPUs (AMD EPYC).", "Together these used 6.6 vCPU-minutes."]}}